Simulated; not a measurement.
{"title": "First ligand exchange, on Ge(100)-(2×1), with one OH and one H on each dimer, and every OH on the same side of the row: MgCp₂ binds at O–H and loses Cp as CpH", "sort": "first ligand exchange", "process": "Steps of this sort occur in a precursor's half-cycle of atomic layer deposition. These molecules and this surface are one of many combinations that were calculated for comparison, and need not be a working process.", "equation": "O–H* + MgCp₂ → O–Mg(C₅H₅)* + CpH", "notation": "A star marks what is bound to the surface. Cp is cyclopentadienyl.", "surface": "Ge(100)-(2×1), with one OH and one H on each dimer, and every OH on the same side of the row", "molecules": ["MgCp₂, bis(cyclopentadienyl)magnesium", "CpH, cyclopentadiene"], "series": [{"series": "on several surfaces: MgCp₂ binds at X–H and loses Cp as CpH", "what_changes": "the surface", "here": "Ge(100)-(2×1), with one OH and one H on each dimer, and every OH on the same side of the row"}], "method": {"slab": "The slab was cut from the bulk crystal, with 7 atomic layers and an H-capped back. The lowest 2 layers and their H are held. The best arrangements from annealing with the learned potential PET-MAD-S were at most 0.01 eV lower in DFT. The cell has r²SCAN+rVV10's own lattice constants. For this record DFT relaxed all but the 32 held atoms of the slab's 84 (Ge₅₆H₂₄O₄), in a periodic cell of 11.31 by 11.31 Å at 90° (1.28 nm²) that is 30 Å high.", "dft": "Plane-wave PAW DFT in our DFT code, with a cutoff of 540 eV (around which the plane waves fade out), a 2×2 mesh of k-points shifted from Γ by 0.5 and 0.5 of a step, Gaussian smearing of 0.01 eV and a dipole correction. Each gas is one molecule in a box, at the same cutoff. Structures were converged on r²SCAN+rVV10's own forces, to 0.03 eV/Å unless a doubt says otherwise, by our optimiser, in which a learned potential only chooses the next point. Each energy is then a single point with a search for lower electronic states, magnetic ones included. The values in HSE06-D3(BJ), rev-vdW-DF2, RPBE and ωB97M-V are such single points on r²SCAN+rVV10's structures, and not those methods' own minima or saddles. RPBE has no dispersion term, so can put a state that dispersion binds, as it does a large adsorbed molecule, far too high.", "search": "Paths were searched with the potential PET-MAD (PET-MAD-S 1.6, learned from r²SCAN without spin), with D3(BJ) added. From 6 choices of reacting atoms it relaxed 219 poses with the bonds half made, tried to climb from 32 of them to saddles, and drove the bonds from 20 other starts, and found 52 paths, repeats included. The choices were of these sorts: at an OH bonded to one Ge, with that group's own hydrogen; at an OH bonded to one Ge, with that group's own hydrogen, from a start that also touches an OH bonded to one Ge. A second learned potential made 172 further searches for saddles and relaxed 200 poses of the adsorbed gas. The path that is given began as the second potential's proposal. 9 of the lowest paths were then tried in DFT. The record gives one that runs downhill from the gas if there is one, and otherwise the lowest, preferring those without side reactions. Each saddle has a negative curvature in DFT, and was followed down on both sides. A lower path, or another reaction altogether, may exist. Any barrier between the gas and the path's start wasn't searched for in DFT.", "zero_point_terms": "They are harmonic, from the vibrations of 17 atoms at and around the reacting bonds, with all the others held. Each is for r²SCAN+rVV10's own states, and needn't suit a method whose value is between others. None is given for a value whose free molecule isn't wholly among those atoms.", "warnings": "The optimiser's points go through the program's interface for dynamics, which can warn of a trajectory's energy whenever the search jumps to an unrelated structure. A real change of electronic state at a given structure shows against its single point, and is then listed as a doubt."}, "known_errors": ["This sort of step missed our check against measurements. Against 4 measured apparent activation energies, of silanes with silica's OH and of water with Al–CH₃, with zero-point terms added, r²SCAN+rVV10 was off by 0.27 eV on average (31% of their mean size), and too low in 2. On the same structures the error was 0.26 eV (30%) in HSE06-D3(BJ), 0.28 eV (33%) in rev-vdW-DF2, 0.48 eV (56%) in RPBE. Of 5 differences over 0.3 eV between those cases, r²SCAN+rVV10 had the right sign in 3, and was off by 0.45 eV (55%) on average. One reference was measured in supercritical CO₂, and one is our slope through two measured rates. No barrier of a metal precursor, or on a nitride, was checked. As a rough test of energies, one molecule's ligand exchanges in r²SCAN+rVV10 released this share of a whole cycle's measured heat, which includes the film's condensation: 72% for Al₂O₃.", "In 97 random steps of this kind, searched with one potential, a second search with twice the tries found a path more than 0.1 eV lower, or one with no barrier, in 16, where barriers averaged 0.9 eV. Three slower ones hadn't ended, and neither search can find a mechanism that wasn't among its routes.", "On our structures, mostly of non-metals, VASP's single points repeated 133 of r²SCAN+rVV10's barriers to 0.008 eV on average (1% of their mean size), and 159 reaction energies to 0.012 eV (1%). A finer k-mesh moved such values by under 0.01 eV on average (under 1%), and by 0.17 eV at most.", "Energies are electronic ones, extrapolated to no smearing, with no zero-point, thermal or entropy terms and no spin–orbit coupling. They hold for this slab and coverage, and the slab's size wasn't varied for this case."], "doubts": ["Some of these results are doubtful; see the notes after them."], "reacting_bonds": {"site_and_mechanism": "at an OH bonded to one Ge, with that group's own hydrogen, from a start that also touches an OH bonded to one Ge", "bonds_to_form": ["H84–C96", "Mg85–O83"], "bonds_to_break": ["O83–H84"], "pairs_that_the_search_drew_together": ["Mg85–O73"], "bonds_free_to_break_or_stay": ["Mg85–C96", "Mg85–C97", "Mg85–C98", "Mg85–C99", "Mg85–C100"]}, "outcome": "One saddle was found on the path.", "values": [{"quantity": "barrier", "definition": "The energy of the saddle less that of the adsorbed complex. The path itself starts 0.06 eV above the latter, and no barrier between those two was calculated. In RPBE, another of the path's saddles or minima gives a larger value, which is the one given.", "eV": {"r²SCAN+rVV10": 0.41, "HSE06-D3(BJ)": 0.53, "rev-vdW-DF2": 0.33, "RPBE": 0.29, "ωB97M-V": 0.71}, "agreement": "The slab's 4 methods with dispersion span 0.38 eV, or 93% of r²SCAN+rVV10's value.", "zero_point_term_to_add_eV": {"r²SCAN+rVV10": -0.1}}, {"quantity": "saddle's energy from the gas", "definition": "The energy of the saddle less that of the reactants apart. It's negative where the saddle lies below the gas's level.", "eV": {"r²SCAN+rVV10": -0.62, "HSE06-D3(BJ)": -0.62, "rev-vdW-DF2": -0.61, "RPBE": 0.73, "ωB97M-V": -0.44}, "agreement": "The slab's 4 methods with dispersion agree on the sign, and span 0.18 eV, or 29% of r²SCAN+rVV10's value. RPBE, without dispersion, has the opposite sign to r²SCAN+rVV10."}, {"quantity": "reverse barrier", "definition": "The energy of the saddle less that of the path's end.", "eV": {"r²SCAN+rVV10": 0.33, "HSE06-D3(BJ)": 0.36, "rev-vdW-DF2": 0.32, "RPBE": 0.44, "ωB97M-V": 0.55}, "agreement": "The slab's 4 methods with dispersion span 0.23 eV, or 70% of r²SCAN+rVV10's value.", "zero_point_term_to_add_eV": {"r²SCAN+rVV10": -0.13}}, {"quantity": "largest rise", "definition": "Each method's own largest rise from one state to a later one, between the reactants and the products, among the states that it calculated. In r²SCAN+rVV10 it's from the adsorbed complex to the products apart.", "eV": {"r²SCAN+rVV10": 0.43, "HSE06-D3(BJ)": 0.53, "rev-vdW-DF2": 0.33, "RPBE": 0.75, "ωB97M-V": 0.71}, "agreement": "The slab's 4 methods with dispersion span 0.38 eV, or 88% of r²SCAN+rVV10's value.", "zero_point_term_to_add_eV": {"r²SCAN+rVV10": -0.01}}, {"quantity": "adsorption energy", "definition": "The energy of the adsorbed complex less that of the reactants apart. It's negative where the gas binds, before it reacts. In that state a ligand has slipped on its centre (Mg85–C86, Mg85–C87 and Mg85–C88 parted). Only places near the reacting sites were searched.", "eV": {"r²SCAN+rVV10": -1.03, "HSE06-D3(BJ)": -1.15, "rev-vdW-DF2": -0.94, "RPBE": 0.75, "ωB97M-V": -1.15}, "agreement": "The slab's 4 methods with dispersion agree on the sign, and span 0.21 eV, or 20% of r²SCAN+rVV10's value. RPBE, without dispersion, has the opposite sign to r²SCAN+rVV10."}, {"quantity": "reaction energy", "definition": "The energy of the products apart less that of the reactants apart. It's negative where the step releases energy. The surface after was relaxed from this path's end, and may not be in its lowest form.", "eV": {"r²SCAN+rVV10": -0.6, "HSE06-D3(BJ)": -0.64, "rev-vdW-DF2": -0.69, "RPBE": -0.34, "ωB97M-V": -0.61}, "agreement": "The slab's 4 methods with dispersion agree on the sign, and span 0.09 eV, or 15% of r²SCAN+rVV10's value. RPBE, without dispersion, has the same sign as r²SCAN+rVV10."}, {"quantity": "reaction energy to the lowest product found", "definition": "The same equation's energy, to the lowest product of a separate search over sites and conformers, which a learned potential proposed and DFT relaxed. No path to that product was calculated. This case's series take this value. Its route or site, before it relaxed: at an OH bonded to one Ge, with that group's own hydrogen. In it O81 is bonded to Ge55 and Mg85; Mg85 is bonded to O81, O75, C86, C87, C90, C88 and C89.", "eV": {"r²SCAN+rVV10": -0.72, "HSE06-D3(BJ)": -0.77, "rev-vdW-DF2": -0.8, "RPBE": -0.45, "ωB97M-V": -0.74}, "agreement": "The slab's 4 methods with dispersion agree on the sign, and span 0.08 eV, or 11% of r²SCAN+rVV10's value. RPBE, without dispersion, has the same sign as r²SCAN+rVV10."}, {"quantity": "reaction energy before anything leaves", "definition": "The energy of the path's end less that of the reactants apart.", "eV": {"r²SCAN+rVV10": -0.95, "HSE06-D3(BJ)": -0.98, "rev-vdW-DF2": -0.92, "RPBE": 0.28, "ωB97M-V": -1.0}, "agreement": "The slab's 4 methods with dispersion agree on the sign, and span 0.08 eV, or 8% of r²SCAN+rVV10's value. RPBE, without dispersion, has the opposite sign to r²SCAN+rVV10."}, {"quantity": "desorption energy of what leaves", "definition": "The energy of the products apart less that of the path's end. It includes the surface's relaxation afterwards, and no barrier to it was searched for.", "eV": {"r²SCAN+rVV10": 0.34, "HSE06-D3(BJ)": 0.34, "rev-vdW-DF2": 0.23, "RPBE": -0.63, "ωB97M-V": 0.39}, "agreement": "The slab's 4 methods with dispersion agree on the sign, and span 0.16 eV, or 47% of r²SCAN+rVV10's value. RPBE, without dispersion, has the opposite sign to r²SCAN+rVV10.", "zero_point_term_to_add_eV": {"r²SCAN+rVV10": -0.05}}], "rate_constants": {"about": "log₁₀ of rates in s⁻¹ over one saddle at one site, by harmonic transition-state theory. Each takes its method's energies, and r²SCAN+rVV10's quantum vibrations of the atoms that the zero-point terms cover, with those under 50 cm⁻¹ raised to that. The spread is that of the methods with dispersion. It isn't the whole error, since tunnelling, other paths, anharmonic motion and the other atoms' entropy are left out. None is given where a barrier is too low for the theory, or from a molecule that the method binds by under 3kT. They haven't been checked against measurements, and aren't rates of growth or etching.", "tables": [{"of": "From the adsorbed complex over the saddle. The molecule can desorb instead, so this doesn't rank gases by how readily they react. In RPBE another saddle or minimum gives a larger rise, so there the step is probably slower.", "rates": [{"celsius": 100, "log10_per_second": {"r²SCAN+rVV10": 7.1, "HSE06-D3(BJ)": 5.4, "rev-vdW-DF2": 8.2, "RPBE": null, "ωB97M-V": 3.1}, "spread_in_decades": 5.1}, {"celsius": 200, "log10_per_second": {"r²SCAN+rVV10": 7.9, "HSE06-D3(BJ)": 6.6, "rev-vdW-DF2": 8.7, "RPBE": null, "ωB97M-V": 4.7}, "spread_in_decades": 4.0}, {"celsius": 300, "log10_per_second": {"r²SCAN+rVV10": 8.4, "HSE06-D3(BJ)": 7.3, "rev-vdW-DF2": 9.1, "RPBE": null, "ωB97M-V": 5.8}, "spread_in_decades": 3.3}, {"celsius": 400, "log10_per_second": {"r²SCAN+rVV10": 8.8, "HSE06-D3(BJ)": 7.9, "rev-vdW-DF2": 9.4, "RPBE": null, "ωB97M-V": 6.6}, "spread_in_decades": 2.8}]}, {"of": "Backwards from the path's end over the saddle. The molecule can desorb instead, so this doesn't rank gases by how readily they react.", "rates": [{"celsius": 100, "log10_per_second": {"r²SCAN+rVV10": 9.7, "HSE06-D3(BJ)": 9.2, "rev-vdW-DF2": 9.8, "RPBE": null, "ωB97M-V": 6.6}, "spread_in_decades": 3.2}, {"celsius": 200, "log10_per_second": {"r²SCAN+rVV10": 10.2, "HSE06-D3(BJ)": 9.8, "rev-vdW-DF2": 10.3, "RPBE": null, "ωB97M-V": 7.8}, "spread_in_decades": 2.5}, {"celsius": 300, "log10_per_second": {"r²SCAN+rVV10": 10.6, "HSE06-D3(BJ)": 10.3, "rev-vdW-DF2": 10.7, "RPBE": null, "ωB97M-V": 8.6}, "spread_in_decades": 2.1}, {"celsius": 400, "log10_per_second": {"r²SCAN+rVV10": 10.9, "HSE06-D3(BJ)": 10.6, "rev-vdW-DF2": 10.9, "RPBE": null, "ωB97M-V": 9.2}, "spread_in_decades": 1.7}]}]}, "states": {"about": "All of these are r²SCAN+rVV10's, unless a key names another method. An atom's number is its place in the cell, and a bonded neighbour is any atom within about 1.3 times the sum of the covalent radii, which at a saddle can be a mere contact. Energies count from the surface before the step, with any arriving gas far away. An imaginary wavenumber is from DFT's curvature along a direction that the optimiser's model gave, so its size is a lower limit. Stiff vibrations are the harmonic ones above 1300 cm⁻¹, of the atoms around the reacting bonds alone. Bader's charges are left out where their basins were doubtful, and on a slab with covalent bonds between like atoms, where their signs can mislead. Löwdin's are on another scale, and are too positive by the electrons that their orbitals miss, as their mean shows. A slab's gap and edges are those of the whole thin slab at its k-points, surface states and underside included, so they aren't the material's own. Those points omit Γ, so they can overstate even the slab's gap, and serve only to compare states. Where a molecule has no bound empty level, its LUMO is a state of its box. The dipole is the whole cell's, and is positive where its positive end is on top.", "in_order": [{"state": "the surface before the step", "is": "a minimum", "lengths_Å": {"O83–H84": 0.96}, "stiff_vibrations_per_cm": [3789, 3796], "bonded_neighbours_Å": {"O73": "H74 0.96, Ge49 1.80", "O83": "H84 0.96, Ge56 1.80", "H84": "O83 0.96"}, "loewdin_charges_e": {"O73": -0.72, "O83": -0.73, "H84": 0.42, "mean of all atoms": 0.03}, "gap_eV": {"r²SCAN+rVV10": 1.4, "HSE06-D3(BJ)": 1.8}, "band_edges_from_the_vacuum_eV": {"r²SCAN+rVV10": {"highest_filled": -5.07, "lowest_empty": -3.67}, "HSE06-D3(BJ)": {"highest_filled": -5.31, "lowest_empty": -3.5}}, "dipole_e_Å": -0.13}, {"state": "the arriving gas", "is": "a molecule of MgC₁₀H₁₀", "lengths_Å": {"Mg85–C96": 2.32, "Mg85–C97": 2.32, "Mg85–C98": 2.32, "Mg85–C99": 2.32, "Mg85–C100": 2.32}, "bonded_neighbours_Å": {"Mg85": "10 C at 2.32 to 2.32", "C96": "H101 1.08, C100 1.42, C97 1.42, Mg85 2.32", "C97": "H102 1.08, C98 1.42, C96 1.42, Mg85 2.32", "C98": "H103 1.08, C97 1.42, C99 1.42, Mg85 2.32", "C99": "H104 1.08, C100 1.42, C98 1.42, Mg85 2.32", "C100": "H105 1.08, C96 1.42, C99 1.42, Mg85 2.32"}, "loewdin_charges_e": {"Mg85": 1.8, "C96": -0.3, "C97": -0.3, "C98": -0.3, "C99": -0.3, "C100": -0.3, "mean of all atoms": 0.04}, "homo_lumo_gap_eV": {"r²SCAN+rVV10": 5.27, "HSE06-D3(BJ)": 5.42}}, {"state": "the adsorbed complex", "is": "a minimum off the path, the lowest that was found with the gas whole, which may lie at another site", "energy_eV": -1.03, "lengths_Å": {"Mg85–C96": 2.35, "Mg85–C97": 2.36, "Mg85–C98": 2.44, "Mg85–C99": 2.49, "Mg85–C100": 2.41, "Mg85–O81": 2.06, "Mg85–O75": 2.08}, "bonded_neighbours_Å": {"O75": "H76 0.97, Ge50 1.86, Mg85 2.08", "O81": "H82 0.99, Ge55 1.84, Mg85 2.06", "Mg85": "O81 2.06, O75 2.08, C96 2.35, C97 2.36, C89 2.40, C100 2.41, C98 2.44, C99 2.49", "C96": "H101 1.08, C97 1.42, C100 1.42, Mg85 2.35", "C97": "H102 1.08, C96 1.42, C98 1.42, Mg85 2.36", "C98": "H103 1.08, C99 1.42, C97 1.42, Mg85 2.44", "C99": "H104 1.08, C100 1.41, C98 1.42, Mg85 2.49", "C100": "H105 1.08, C99 1.41, C96 1.42, Mg85 2.41"}, "loewdin_charges_e": {"O75": -0.78, "O81": -0.78, "Mg85": 1.7, "C96": -0.28, "C97": -0.29, "C98": -0.3, "C99": -0.27, "C100": -0.29, "mean of all atoms": 0.03}, "gap_eV": {"r²SCAN+rVV10": 1.26, "HSE06-D3(BJ)": 1.72}, "dipole_e_Å": -0.39, "other_bonds_since_the_reactants": "O75–Mg85 and O81–Mg85 formed, and Mg85–C86, Mg85–C87 and Mg85–C88 parted"}, {"state": "the path's start", "is": "a minimum", "energy_eV": -0.97, "lengths_Å": {"H84–C96": 1.95, "Mg85–O83": 2.11, "O83–H84": 0.99, "Mg85–O73": 2.12, "Mg85–C96": 3.22, "Mg85–C97": 2.53, "Mg85–C98": 2.46, "Mg85–C99": 3.14, "Mg85–C100": 3.53}, "bonded_neighbours_Å": {"O73": "H74 0.99, Ge49 1.84, Mg85 2.12", "O83": "H84 0.99, Ge56 1.83, Mg85 2.11", "H84": "O83 0.99", "Mg85": "O83 2.11, O73 2.12, C87 2.36, C88 2.38, C86 2.39, C89 2.41, C90 2.42, C98 2.46, C97 2.53", "C96": "H101 1.08, C100 1.41, C97 1.42", "C97": "H102 1.08, C98 1.41, C96 1.42, Mg85 2.53", "C98": "H103 1.08, C97 1.41, C99 1.42, Mg85 2.46", "C99": "H104 1.08, C100 1.40, C98 1.42", "C100": "H105 1.08, C99 1.40, C96 1.41"}, "loewdin_charges_e": {"O73": -0.78, "O83": -0.77, "H84": 0.38, "Mg85": 1.7, "C96": -0.26, "C97": -0.27, "C98": -0.29, "C99": -0.26, "C100": -0.21, "mean of all atoms": 0.03}, "gap_eV": {"r²SCAN+rVV10": 1.18, "HSE06-D3(BJ)": 1.71}, "dipole_e_Å": -0.61}, {"state": "the saddle", "is": "a saddle", "energy_eV": -0.62, "lengths_Å": {"H84–C96": 1.32, "Mg85–O83": 2.0, "O83–H84": 1.31, "Mg85–O73": 2.12, "Mg85–C96": 3.19, "Mg85–C97": 2.66, "Mg85–C98": 2.67, "Mg85–C99": 3.28, "Mg85–C100": 3.57}, "angles_deg": {"O83–H84–C96": 164, "Mg85–C96–H84": 46, "H84–O83–Mg85": 94, "C96–Mg85–O83": 55, "C97–Mg85–O83": 77, "C98–Mg85–O83": 100, "C99–Mg85–O83": 89, "C100–Mg85–O83": 66}, "imaginary_wavenumber_per_cm": 972, "bonded_neighbours_Å": {"O73": "H74 0.98, Ge49 1.86, Mg85 2.12", "O83": "Ge56 1.77, Mg85 2.00", "H84": "C96 1.32", "Mg85": "O83 2.00, O73 2.12, C87 2.36, C88 2.38, C86 2.38, C89 2.41, C90 2.41, C97 2.66, C98 2.67", "C96": "H101 1.09, H84 1.32, C100 1.45, C97 1.45", "C97": "H102 1.08, C98 1.38, C96 1.45, Mg85 2.66", "C98": "H103 1.08, C97 1.38, C99 1.44, Mg85 2.67", "C99": "H104 1.08, C100 1.38, C98 1.44", "C100": "H105 1.08, C99 1.38, C96 1.45"}, "loewdin_charges_e": {"O73": -0.78, "O83": -0.86, "H84": 0.29, "Mg85": 1.7, "C96": -0.3, "C97": -0.18, "C98": -0.23, "C99": -0.22, "C100": -0.14, "mean of all atoms": 0.03}, "gap_eV": {"r²SCAN+rVV10": 1.36, "HSE06-D3(BJ)": 1.77}, "dipole_e_Å": -0.36}, {"state": "the path's end", "is": "a minimum", "energy_eV": -0.95, "lengths_Å": {"H84–C96": 1.1, "Mg85–O83": 1.92, "O83–H84": 2.32, "Mg85–O73": 2.13, "Mg85–C96": 3.47, "Mg85–C97": 2.72, "Mg85–C98": 2.81, "Mg85–C99": 3.57, "Mg85–C100": 3.89}, "bonded_neighbours_Å": {"O73": "H74 0.97, Ge49 1.88, Mg85 2.13", "O83": "Ge56 1.72, Mg85 1.92", "H84": "C96 1.10", "Mg85": "O83 1.92, O73 2.13, C87 2.36, C86 2.39, C88 2.39, C90 2.43, C89 2.43", "C96": "H101 1.10, H84 1.10, C100 1.49, C97 1.49", "C97": "H102 1.08, C98 1.36, C96 1.49", "C98": "H103 1.08, C97 1.36, C99 1.46", "C99": "H104 1.08, C100 1.35, C98 1.46", "C100": "H105 1.08, C99 1.35, C96 1.49"}, "loewdin_charges_e": {"O73": -0.78, "O83": -0.95, "H84": 0.25, "Mg85": 1.7, "C96": -0.28, "C97": -0.16, "C98": -0.17, "C99": -0.17, "C100": -0.1, "mean of all atoms": 0.03}, "gap_eV": {"r²SCAN+rVV10": 1.35, "HSE06-D3(BJ)": 1.75}, "dipole_e_Å": -0.07}, {"state": "the surface after the step", "is": "a minimum", "lengths_Å": {"Mg85–O83": 1.87, "Mg85–O73": 2.04}, "stiff_vibrations_per_cm": [3795], "bonded_neighbours_Å": {"O73": "H74 0.96, Ge49 1.88, Mg85 2.04", "O83": "Ge56 1.72, Mg85 1.87", "Mg85": "O83 1.87, O73 2.04, C88 2.33, C87 2.33, C89 2.36, C86 2.37, C90 2.39"}, "loewdin_charges_e": {"O73": -0.8, "O83": -0.97, "Mg85": 1.72, "mean of all atoms": 0.03}, "gap_eV": {"r²SCAN+rVV10": 1.36, "HSE06-D3(BJ)": 1.76}, "band_edges_from_the_vacuum_eV": {"r²SCAN+rVV10": {"highest_filled": -5.27, "lowest_empty": -3.91}, "HSE06-D3(BJ)": {"highest_filled": -5.51, "lowest_empty": -3.76}}, "dipole_e_Å": -0.3}, {"state": "the leaving gas", "is": "a molecule of C₅H₆", "lengths_Å": {"H84–C96": 1.1}, "bonded_neighbours_Å": {"H84": "C96 1.10", "C96": "H101 1.10, H84 1.10, C97 1.50, C100 1.50", "C97": "H102 1.08, C98 1.35, C96 1.50", "C98": "H103 1.08, C97 1.35, C99 1.46", "C99": "H104 1.08, C100 1.35, C98 1.46", "C100": "H105 1.08, C99 1.35, C96 1.50"}, "loewdin_charges_e": {"H84": 0.23, "C96": -0.28, "C97": -0.14, "C98": -0.14, "C99": -0.14, "C100": -0.14, "mean of all atoms": 0.04}, "homo_lumo_gap_eV": {"r²SCAN+rVV10": 4.15, "HSE06-D3(BJ)": 5.0}}]}, "structures": {"about": "Positions in Å of the reacting groups and the atoms that hold them, with the vacuum along +z. The slab is periodic in its plane, so two bonded atoms may be printed a cell apart. The minima and saddles are r²SCAN+rVV10's.", "the path's start": "Ge49 6.21 4.99 15.27; Ge56 3.49 2.28 15.27; O73 5.65 5.06 17.02; H74 4.95 5.74 17.19; O83 3.46 2.83 17.01; H84 2.73 3.47 17.22; Mg85 4.88 3.61 18.36; C86 7.06 3.07 19.16; C87 6.54 1.95 18.46; C88 5.43 1.45 19.19; C89 5.26 2.27 20.33; C90 6.27 3.27 20.31; H91 7.92 3.66 18.88; H92 6.98 1.50 17.58; H93 4.82 0.60 18.93; H94 4.50 2.15 21.08; H95 6.41 4.04 21.05; C96 1.90 4.86 18.31; C97 2.77 4.56 19.39; C98 3.79 5.54 19.42; C99 3.54 6.45 18.35; C100 2.38 6.02 17.68; H101 0.99 4.33 18.08; H102 2.63 3.77 20.12; H103 4.54 5.66 20.19; H104 4.08 7.37 18.18; H105 1.94 6.51 16.83", "the saddle": "Ge49 6.20 4.98 15.26; Ge56 3.49 2.30 15.36; O73 5.65 5.07 17.03; H74 4.93 5.72 17.13; O83 3.46 2.89 17.03; H84 2.59 3.78 17.46; Mg85 4.92 3.50 18.25; C86 7.09 3.07 19.13; C87 6.63 1.90 18.48; C88 5.51 1.41 19.22; C89 5.29 2.29 20.30; C90 6.26 3.32 20.24; H91 7.94 3.67 18.83; H92 7.09 1.41 17.64; H93 4.93 0.53 18.98; H94 4.51 2.19 21.04; H95 6.37 4.13 20.94; C96 1.95 4.68 18.19; C97 2.72 4.47 19.40; C98 3.66 5.49 19.51; C99 3.43 6.42 18.43; C100 2.39 5.95 17.67; H101 0.93 4.31 18.09; H102 2.60 3.64 20.08; H103 4.40 5.60 20.29; H104 3.98 7.34 18.28; H105 1.99 6.42 16.78", "the path's end": "Ge49 6.18 5.00 15.24; Ge56 3.47 2.32 15.42; O73 5.57 5.14 17.01; H74 4.85 5.80 17.03; O83 3.39 2.94 17.03; H84 1.69 4.28 17.85; Mg85 4.84 3.51 18.16; C86 7.01 3.12 19.08; C87 6.58 1.94 18.43; C88 5.47 1.43 19.16; C89 5.22 2.30 20.24; C90 6.17 3.34 20.19; H91 7.85 3.74 18.79; H92 7.06 1.47 17.59; H93 4.91 0.54 18.91; H94 4.45 2.17 20.98; H95 6.26 4.15 20.91; C96 1.77 5.05 18.63; C97 2.87 4.71 19.59; C98 3.79 5.69 19.58; C99 3.38 6.73 18.63; C100 2.20 6.37 18.08; H101 0.80 5.11 19.13; H102 2.87 3.82 20.21; H103 4.69 5.74 20.18; H104 3.92 7.65 18.44; H105 1.64 6.92 17.35"}, "notes_on_the_results": {"doubts": ["The path starts where Mg85–C96, Mg85–C99 and Mg85–C100 parted already. No path up to there was converged, so a higher saddle may come first."]}, "run_times": ["search for the step's paths with the learned potential PET-MAD and D3(BJ) (105 atoms): 4,386 s on 16 vCPUs (AMD EPYC).", "first guesses at the step's saddles with the learned potential PET-MAD and D3(BJ) (105 atoms): 355 s on 16 vCPUs (AMD EPYC).", "searches for saddles and their ends with a learned potential, and not DFT, 3 runs (105 atoms): 21 to 157 s each on one shared H100.", "turning groups about their bonds, with no energies: 2 s on 4 vCPUs (AMD EPYC).", "relaxations with a learned potential, and not DFT, 2 runs (94 to 105 atoms): 32 to 35 s each on one shared H100.", "checks of the proposed structures with the learned potential PET-MAD and D3(BJ), 2 runs (105 atoms): 69 to 345 s each on 8 vCPUs (AMD EPYC).", "r²SCAN+rVV10 relaxation in our DFT code, with the learned potential PET-MAD choosing the steps, 11 runs (84 to 105 atoms): 74 to 891 s each on 16 vCPUs (AMD EPYC, Intel Xeon).", "r²SCAN+rVV10 single point in our DFT code, with a search for lower electronic states, 14 runs (84 to 105 atoms): 166 to 578 s each on 16 vCPUs (AMD EPYC, Intel Xeon, Intel Xeon 6975P-C).", "r²SCAN+rVV10 relaxation of a molecule in our DFT code, with the learned potential PET-MAD choosing the steps, 3 runs (11 to 21 atoms): 25 to 53 s each on 8 vCPUs (AMD EPYC, Intel Xeon).", "r²SCAN+rVV10 single point of a molecule in our DFT code, with a search for lower electronic states, 3 runs (11 to 21 atoms): 49 to 129 s each on 8 vCPUs (AMD EPYC, Intel Xeon).", "r²SCAN+rVV10 search for saddles and their ends in our DFT code, with the learned potential PET-MAD choosing the steps, 3 runs (105 atoms): 4,042 to 12,714 s each on 16 vCPUs (Intel Xeon).", "search for the lowest product with the learned potential PET-MAD and D3(BJ) (105 atoms): 467 s on 16 vCPUs (AMD EPYC).", "rev-vdW-DF2 single point in our DFT code, with a search for lower electronic states, 2 runs (84 to 94 atoms): 133 to 183 s each on 16 vCPUs (AMD EPYC, Intel Xeon).", "RPBE single point in our DFT code, with a search for lower electronic states, 2 runs (84 to 94 atoms): 92 to 112 s each on 16 vCPUs (AMD EPYC).", "HSE06-D3(BJ) single point in our DFT code, with a search for lower electronic states (94 atoms): 30 s on one H100.", "ωB97M-V single point in our DFT code, with a search for lower electronic states (94 atoms): 77 s on one H100.", "rev-vdW-DF2 single point of a molecule in our DFT code, with a search for lower electronic states, 2 runs (11 to 21 atoms): 24 to 34 s each on 8 vCPUs (AMD EPYC, Intel Xeon).", "RPBE single point of a molecule in our DFT code, with a search for lower electronic states, 2 runs (11 to 21 atoms): 14 to 21 s each on 8 vCPUs (AMD EPYC, AMD EPYC 9755).", "HSE06-D3(BJ) single point of a molecule in our DFT code, with a search for lower electronic states (21 atoms): 9 s on one H200.", "ωB97M-V single point of a molecule in our DFT code, with a search for lower electronic states (21 atoms): 16 s on one H200.", "HSE06-D3(BJ) single point of a molecule in our DFT code, with a search for lower electronic states (11 atoms): 26 s on 8 vCPUs (AMD EPYC 9755).", "ωB97M-V single point of a molecule in our DFT code, with a search for lower electronic states (11 atoms): 96 s on 8 vCPUs (AMD EPYC 9755).", "HSE06-D3(BJ) single point in our DFT code, with a search for lower electronic states (84 atoms): 27 s on one H200.", "ωB97M-V single point in our DFT code, with a search for lower electronic states (84 atoms): 67 s on one H200.", "rev-vdW-DF2 single points on 5 structures in our DFT code, with a search for lower electronic states (105 atoms): 896 s on 16 vCPUs (AMD EPYC).", "RPBE single points on 5 structures in our DFT code, with a search for lower electronic states (105 atoms): 1,172 s on 16 vCPUs (Intel Xeon).", "HSE06-D3(BJ) single points on 5 structures in our DFT code, with a search for lower electronic states (105 atoms): 148 s on one H100.", "ωB97M-V single points on 5 structures in our DFT code, with a search for lower electronic states (105 atoms): 352 s on one H100.", "r²SCAN+rVV10 force constants by finite differences in our DFT code, 6 runs (84 to 105 atoms): 1,039 to 4,165 s each on 16 vCPUs (AMD EPYC, Intel Xeon, Intel Xeon 6975P-C).", "r²SCAN+rVV10 force constants by finite differences in our DFT code, 2 runs (11 to 21 atoms): 346 to 347 s each on 8 vCPUs (AMD EPYC, AMD EPYC 9755)."]}